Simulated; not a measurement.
{"formula": "MnAu2F8", "space_group": "P2_1/c", "property": "magnetic ground state among collinear orders", "method": {"name": "r²SCAN+U (U = 1.7 eV on Mn)", "program": "dft", "known_error": "On oxides and halides with a U in our tests, it told rightly whether a magnet has a net moment or is an antiferromagnet in 158 of 184, missed measured ordered moments by 0.3 μB on average, and gave an order to 10 of 11 that really have none. Its competing phases and elements may have used any of our builds. Put on one zero, their energies agreed within 0.13 meV per atom in nine of ten, but about one magnetic run in fifty ended in another state."}, "notes": ["The moments are spins alone, and a site's is that within a sphere whose radius is about 0.4 of its atom's shortest bond.", "The values with spin–orbit coupling rest on a further run, with no atom moved and the spins started along c. All the others leave it out.", "In our tests on five chlorides and bromides, the gap in r²SCAN with a U was up to 1.5 eV too narrow. We have tested no fluoride, whose gap may be several eV too narrow."], "caution": "Some of these results are doubtful; see the notes after them.", "structure": {"cell": {"a": 5.644, "b": 5.527, "c": 11.07, "beta": 110.07}, "sites": [["Mn", "2a", 0, 0, 0], ["Au", "4e", 0.3681, 0.2008, 0.3358], ["F", "4e", 0.0715, 0.1012, 0.1928], ["F", "4e", 0.1732, 0.2004, 0.4524], ["F", "4e", 0.3325, 0.6963, 0.5238], ["F", "4e", 0.4417, 0.6974, 0.2777]], "relaxed_in": "r²SCAN+U (U = 1.7 eV on Mn)", "starting_structure": "a guess, made by putting other elements into another crystal's structure, and relaxing or resizing it with learned potentials"}, "values": {"magnetic_order": "antiferromagnetic", "kind_of_order_is_decided_in_this_method": true, "net_moment_μB_per_formula_unit": 0.0, "site_moments_μB": {"Mn": [4.18, -4.18]}, "with_spin_orbit": {"sizes_of_spin_moments_μB": {"Mn": 4.18}}, "without_it_on_the_same_k_points": {"sizes_of_spin_moments_μB": {"Mn": 4.18}}, "list_of_orders": [{"order": "the ground state's order (spins opposed in none of the Mn–Mn pairs at 5.53 Å, all at 5.64 Å and none at 6.19 Å)", "energy_meV_per_magnetic_atom": -7.7}, {"order": "spins opposed in none of the Mn–Mn pairs at 5.53 Å, none at 5.64 Å and all at 6.19 Å", "energy_meV_per_magnetic_atom": -7.4}, {"order": "spins opposed in none of the Mn–Mn pairs at 5.53 Å, all at 5.64 Å and half at 6.19 Å", "energy_meV_per_magnetic_atom": -4.5}, {"order": "spins opposed in all of the Mn–Mn pairs at 5.53 Å, all at 5.64 Å and half at 6.19 Å", "energy_meV_per_magnetic_atom": -4.5}, {"order": "parallel spins", "energy_meV_per_magnetic_atom": 0}]}, "ground_state": {"method": "r²SCAN+U", "program": "dft", "energy_above_hull_meV_per_atom": 14}, "notes_on_the_results": {"notes": ["By their coarse meshes of k-points, the list's energies can be several meV off.", "Spins are parallel out to 5.53 Å, and opposed in all of the Mn–Mn pairs at 5.64 Å and in none at 6.19 Å. The spins form alternating (100) layers, 5.3 Å apart.", "This is the lowest state found from eight collinear starts. The list's distances and energies, per Mn, are from rougher runs with fewer k-points, on the structure relaxed from parallel spins. With the full k-points, and relaxed only where that promised a gain, this state lies 7.7 meV per Mn below parallel spins. Relaxing this order promised next to no gain, so its structure is the one to which the parallel start relaxed. The list leaves out further states, from −3.8 up."]}}